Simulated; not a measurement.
{"formula": "Ba3Bi2MgO9", "space_group": "P-3m1", "property": "Seebeck coefficient against doping and temperature", "of": {"carriers": "holes"}, "method": {"name": "Boltzmann equation at a constant relaxation time, on HSE06's bands with spin–orbit coupling", "program": "The DFT code and BoltzTraP2 26.3.1", "known_error": "In our tests on five undoped semimetals at 300 K, it had the wrong sign in two, and missed the measured coefficients by 8 to 79 μV/K, while it gave another, Fe₂VAl, a false gap of about 1 eV. In later tests with the DFT code on ScAs and WSi₂, whose bands overlap by over 1 eV, it had the right signs, and missed their small coefficients by up to 7 μV/K. In our tests on 16 doped crystals with gaps under 1 eV in r²SCAN, it missed 66 measured coefficients by 20 μV/K in the median, and nine in ten by under 70. Our tests had bands that were fitted to HSE06's levels at fewer k-points."}, "notes": ["Each mass is that of one parabolic band with as many holes and the same conductivity or Seebeck coefficient. Those are of the holes alone, and count the undoped crystal's own among them.", "The values without an axis are for grains of all orientations side by side.", "While one sign of carrier conducts, the coefficient depends on how the relaxation time changes with energy, and not on its length. The second set of values has scattering in proportion to the density of states, which in doped crystals missed measurements by more, nearly always falling short, and sometimes had the wrong sign.", "Doping only moves the Fermi level in the static crystal's bands, which is crude at 10²¹ per cm³. Phonon drag and polarons are left out, and whether the crystal can be so doped or so heated isn't calculated."], "caution": "Some of these results are doubtful; see the notes after them.", "values": {"net_doping_per_cm3": [1e+18, 1e+19, 1e+20, 1e+21], "seebeck_coefficient_microvolt_per_K": {"300 K": [740, 542, 345, 161], "600 K": [727, 626, 429, 236], "900 K": [-294, 372, 470, 278]}, "seebeck_coefficient_with_scattering_by_density_of_states_microvolt_per_K": {"300 K": [658, 461, 269, 110], "600 K": [-694, 350, 375, 192], "900 K": [-363, -490, -84, 234]}, "seebeck_coefficient_by_axis_microvolt_per_K": {"a": {"300 K": [744, 546, 350, 164], "600 K": [741, 628, 431, 237], "900 K": [-278, 403, 470, 277]}, "c": {"300 K": [725, 527, 331, 152], "600 K": [677, 620, 424, 232], "900 K": [-329, 273, 468, 279]}}, "conductivity_over_relaxation_time_1e18_per_ohm_m_s": {"300 K": [0.012, 0.12, 1.2, 11], "600 K": [0.0097, 0.091, 0.9, 8.6], "900 K": [0.14, 0.1, 0.77, 7.4]}, "conductivity_over_relaxation_time_by_axis_1e18_per_ohm_m_s": {"a": {"300 K": [0.013, 0.13, 1.3, 12], "600 K": [0.011, 0.11, 1.1, 10], "900 K": [0.15, 0.12, 0.91, 8.8]}, "c": {"300 K": [0.0084, 0.084, 0.82, 7.0], "600 K": [0.0066, 0.06, 0.59, 5.5], "900 K": [0.13, 0.075, 0.5, 4.8]}}, "undoped_seebeck_coefficient_microvolt_per_K": {"600 K": -500, "900 K": -326}, "undoped_seebeck_coefficient_with_scattering_by_density_of_states_microvolt_per_K": {"600 K": -543, "900 K": -333}, "undoped_seebeck_coefficient_by_axis_microvolt_per_K": {"a": {"600 K": -487, "900 K": -318}, "c": {"600 K": -529, "900 K": -343}}, "undoped_conductivity_over_relaxation_time_1e18_per_ohm_m_s": {"600 K": 0.0098, "900 K": 0.19}, "undoped_conductivity_over_relaxation_time_by_axis_1e18_per_ohm_m_s": {"a": {"600 K": 0.01, "900 K": 0.2}, "c": {"600 K": 0.0094, "900 K": 0.18}}, "undoped_carriers_of_each_sign_per_cm3": {"600 K": 6.2e+16, "900 K": 1.3e+18}, "fermi_level_below_the_valence_band_top_eV": {"300 K": [-0.15, -0.09, -0.03, 0.04], "600 K": [-0.37, -0.25, -0.13, 0.0], "900 K": [-0.56, -0.43, -0.25, -0.07]}, "conductivity_mass_in_electron_masses": {"300 K": [2.4, 2.4, 2.4, 2.7], "600 K": [3.1, 3.1, 3.1, 3.3], "900 K": [3.7, 3.7, 3.7, 3.8]}, "seebeck_mass_in_electron_masses": {"300 K": [6.7, 6.7, 6.8, 6.8], "600 K": [6.5, 6.5, 6.5, 6.5], "900 K": [6.2, 6.2, 6.2, 6.1]}, "highest_power_factor_over_relaxation_time_1e10_W_per_m_K2_s": {"300 K": 28, "600 K": 48, "900 K": 57}, "doping_at_that_power_factor_per_cm3": {"300 K": 1e+21, "600 K": 1e+21, "900 K": 1e+21}, "seebeck_coefficient_at_that_power_factor_microvolt_per_K": {"300 K": 161, "600 K": 236, "900 K": 278}, "gap_of_these_bands_eV": 0.74}, "structure": {"cell": {"a": 5.932, "c": 7.28}, "sites": [["Ba", "1a", 0, 0, 0], ["Ba", "2d", "1/3", "2/3", 0.3409], ["Bi", "2d", "1/3", "2/3", 0.8212], ["Mg", "1b", 0, 0, 0.5], ["O", "3e", 0.5, 0, 0], ["O", "6i", 0.1659, 0.8341, 0.6682]], "relaxed_in": "r²SCAN", "starting_structure": "a calculated one from the Alexandria database"}, "ground_state": {"method": "r²SCAN", "program": "dft", "energy_above_hull_meV_per_atom": 0, "magnetic_order": "none"}, "notes_on_the_results": {"notes": ["HSE06's levels were calculated at every k-point. A rough fit to them, from r²SCAN's bands, served only to choose the first of those k-points.", "The bands have a gap of 0.74 eV, against an overlap of 0.10 eV in r²SCAN with spin–orbit coupling. HSE06 was made self-consistent on a thin k-mesh, which can widen a narrow gap by about 0.05 eV.", "Within 0.3 eV of their top, the valence bands have maxima at A (one valley, shared by 2 bands), at Γ (one valley, 0.03 eV lower), at A (one valley, 0.03 eV lower), at A (one valley, 0.11 eV lower) and further off at other points. Valleys with a barrier of under 15 meV between them count as one. Where two bands cross, the interpolation can make the crossing look like a valley.", "The sums count the calculated bands' states within 1.2 eV of the band edges, with BoltzTraP2's limit on the Fermi function's argument (fd._FD_XMAX) set to 60. For the second set, our script finds the mean squared velocity at each energy in bins of 0.005 meV, on up to eight randomly shifted k-meshes.", "BoltzTraP2 interpolated the bands from 150 k-points that symmetry leaves distinct, and misses further points near the edges by about 2 meV. As a check, the sums were repeated with those further points in the interpolation, with other random shifts. That changes the given tables of Seebeck coefficients and conductivities by 2% or less, with a coefficient's size taken as at least 86 μV/K and at most 500.", "If the real crystal has a gap, even HSE06 may leave it too narrow or closed, since the structure was relaxed without one, which can move the bonds that set it.", "The undoped crystal's own electrons and holes change the coefficient by 10 μV/K or more up to 10¹⁸ per cm³ at 600 K and up to 10¹⁹ at 900 K, and the second set's often at heavier doping and lower temperature too. Those values, of which some even have their sign reversed, hang on the gap, and on giving electrons and holes the same relaxation time.", "The undoped values hang on the gap, and the coefficient above all on the assumption that electrons and holes have the same relaxation time. At 600 K they hold only for a perfect crystal, since a real one's defects can outnumber so few carriers. At 300 K so few carriers cross the gap that they aren't given.", "The highest power factor is sought among the dopings of 10¹⁷ to 10²¹ per cm³ that give the coefficient the carriers' own sign, and leave the Fermi level within 0.5 eV of the gap. At 300, 600 and 900 K it is still rising at one of those limits.", "The remaining notes are on the crystal's structure and ground state.", "The ground state's bands, in r²SCAN, touch or overlap only slightly, and that functional can close a real gap."]}, "run_times": {"this_property": ["r²SCAN+SOC single point with band energies, 7 runs (15 atoms, 288 k-points): from 17 s (bands at 4 k-points) to 38 s (bands at 84 k-points) on 16 vCPUs (AMD EPYC), summing to 2.9 min.", "Gaussian-process model of a hybrid's correction to the bands, 4 runs: 1 to 2 s each on 4 vCPUs (AMD EPYC), summing to 7 s.", "HSE06+SOC single point with band energies, 3 runs (15 atoms, 18 k-points, light settings): from 76 s (bands at 12 k-points) to 3.4 min (bands at 18 k-points) on 16 vCPUs, summing to 6.3 min.", "HSE06+SOC single point with band energies, 3 runs (15 atoms, 18 k-points, light settings): from 3.4 min (bands at 26 k-points) to 11 min (bands at 76 k-points) on 16 vCPUs (Intel Xeon), summing to 23 min.", "BoltzTraP2, band interpolation and Boltzmann transport, 2 runs (15 atoms, 14 bands): 18 s (150 irreducible k-points) and 18 s (178 irreducible k-points) on 4 vCPUs (Intel Xeon).", "BoltzTraP2, band interpolation and search for valleys (15 atoms, 14 bands, 150 irreducible k-points): 3 s on 4 vCPUs (Intel Xeon).", "Together these used 8.5 vCPU-hours."]}}